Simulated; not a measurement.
{"formula": "Sc6Fe2Pt", "space_group": "Immm", "property": "magnetic ground state among collinear orders", "method": {"name": "r²SCAN", "program": "dft", "known_error": "On metals of V to Ni other than oxides and halides in our tests, it told rightly whether a magnet has a net moment or is an antiferromagnet in 82 of 96, made strong magnets' net moments 14% too large on average, and gave moments to 13 of 22 that have no magnetic order. Its competing phases and elements may have used any of our builds. Put on one zero, their energies agreed within 0.13 meV per atom in nine of ten, but about one magnetic run in fifty ended in another state."}, "notes": ["The moments are spins alone, and a site's is that within a sphere whose radius is about 0.4 of its atom's shortest bond.", "A label such as Sc1 counts that element's sites, in the structure's order.", "The values with spin–orbit coupling rest on a further run, with no atom moved and the spins started along c. All the others leave it out.", "r²SCAN puts the magnetic metals Cr, Fe and Co too low in energy beside many of their compounds, so one that has been made can seem unstable, most of all where that element is among its competing phases.", "Plain r²SCAN's moments in the antiferromagnetic metals that we tested were about right where the measured ones are large, but 1 to 2 μB too high where those are about 2 μB or less. Plain r²SCAN also gives moments, small or large, to many metals that have no magnetic order."], "caution": "Some of these results are doubtful; see the notes after them.", "values": {"magnetic_order": "antiferromagnetic", "kind_of_order_is_decided_in_this_method": true, "net_moment_μB_per_formula_unit": 0.0, "site_moments_μB": {"Sc1": [0.3, -0.3], "Sc2": [0.1, -0.1], "Sc3": [0.08, -0.08], "Fe1": [2.1, -2.1], "Fe2": [2.01, -2.01], "Pt1": [0.03, -0.03], "Pt2": [0.03, -0.03]}, "with_spin_orbit": {"sizes_of_spin_moments_μB": {"Sc": {"from": 0.08, "to": 0.29}, "Fe": 2.04}}, "without_it_on_the_same_k_points": {"sizes_of_spin_moments_μB": {"Sc": {"from": 0.08, "to": 0.3}, "Fe": 2.04}}, "list_of_orders": [{"order": "the ground state's order (spins opposed in none of the Fe2–Fe2 pairs at 2.14 Å, none of the Fe1–Fe2 pairs at 3.58 Å, none at 5.64 Å and all at 5.66 Å)", "energy_meV_per_magnetic_atom": -3.8}, {"order": "parallel spins", "energy_meV_per_magnetic_atom": 0}, {"order": "spins opposed in none of the Fe2–Fe2 pairs at 2.14 Å, none of the Fe1–Fe2 pairs at 3.58 Å, none at 5.64 Å and half at 5.66 Å", "energy_meV_per_magnetic_atom": 9.6}, {"order": "spins opposed in all of the Fe2–Fe2 pairs at 2.14 Å, none of the Fe1–Fe2 pairs at 3.58 Å, all at 5.64 Å and half at 5.66 Å", "energy_meV_per_magnetic_atom": 83}]}, "structure": {"cell": {"a": 8.638, "b": 9.012, "c": 9.015}, "sites": [["Sc", "8l", 0, 0.2053, 0.1786], ["Sc", "8m", 0.3066, 0, 0.2534], ["Sc", "8n", 0.3192, 0.2651, 0], ["Fe", "4e", 0.1323, 0, 0], ["Fe", "4i", 0, 0, 0.3824], ["Pt", "2b", 0, 0.5, 0.5], ["Pt", "2d", 0.5, 0, 0.5]], "relaxed_in": "r²SCAN", "starting_structure": "a calculated one from the Alexandria database"}, "ground_state": {"method": "r²SCAN", "program": "dft", "energy_above_hull_meV_per_atom": 86}, "notes_on_the_results": {"notes": ["By their coarse meshes of k-points, the list's energies can be several meV off.", "Spins are parallel out to 3.63 Å, and opposed in all of the Fe1–Fe2 pairs at 5.61 Å and in none at 5.68 Å. The spins form alternating (010) layers, 4.5 Å apart.", "This is the lowest state found from 24 collinear starts. The list's distances and energies, per Fe, are from rougher runs with fewer k-points, on the structure relaxed from parallel spins. With the two compared states relaxed and with the full k-points, this state lies 8.5 meV per Fe below parallel spins. The list leaves out further states, from +56 up."]}}